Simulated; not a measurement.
{"formula": "NaNH2", "space_group": "Fddd", "property": "relaxed structure and formation energy", "method": {"name": "r²SCAN", "program": "dft", "known_error": "On compounds other than oxides and halides in our tests, it missed measured formation enthalpies by 0.06 eV per atom and volumes by 1.6% on average. Its competing phases and elements may have used any of our builds. Put on one zero, their energies agreed within 0.13 meV per atom in nine of ten, but about one magnetic run in fifty ended in another state."}, "notes": ["The hull is built from a list of measured and predicted phases of these elements, in the same method. Most of those were relaxed by a learned potential and then loosely by DFT, which in a few left the potential's cell as it was.", "The formation energy leaves out zero-point energy, which matters with so much hydrogen, and in our tests those of compounds rich in N–H bonds lay 0.06 to 0.19 eV per atom below their measured enthalpies.", "The formation energy is relative to bcc Na, N₂ molecules and H₂ molecules.", "The gap in r²SCAN is typically 20 to 30% too narrow, by our tests."], "structure": {"origin_choice": 2, "cell": {"a": 7.843, "b": 9.01, "c": 10.192}, "sites": [["Na", "16g", 0.125, 0.125, 0.272], ["N", "16e", 0.366, 0.125, 0.125], ["H", "32h", 0.051, 0.3399, 0.804]], "relaxed_in": "r²SCAN", "before_relaxation": {"source": "a measured one, of the deuterated compound, from the Crystallography Open Database", "space_group": "Fddd", "origin_choice": 2, "cell": {"a": 8.061, "b": 8.949, "c": 10.456}, "sites": [["Na", "16g", 0.125, 0.125, 0.2702], ["N", "16e", 0.3615, 0.125, 0.125], ["H", "32h", 0.06, 0.335, 0.818]]}}, "values": {"formation_energy_eV_per_atom": -0.415, "energy_above_hull_meV_per_atom": 0, "cohesive_energy_eV_per_atom": 3.05, "band_gap_eV": 2.4, "gap_is_direct": false, "least_direct_gap_eV": 2.41, "density_g_per_cm3": 1.44, "volume_Å3_per_atom": 11.25, "magnetic_order": "none", "dimensions_of_bonding": 3, "is_polar": false, "nearest_neighbours_Å": {"N–H": 1.02, "Na–N": 2.41}, "neighbours": {"Na": "4 N (2 at 2.41 and 2 at 2.49 Å) [NaN₄ tetrahedron, angles 103 to 130°]", "N": "2 H at 1.02 Å (101° apart) and 4 Na (2 at 2.41 and 2 at 2.49 Å)", "H": "1 N at 1.02 Å, facing 1 N at 3.03 Å (N–H···N 158°, beyond van der Waals contact)"}, "shortest_distances_of_other_pairs_Å": {"Na–Na": 3.0}, "lowest_mixture_of_other_formulas": [{"formula": "Na3(NH)(NH2)", "space_group": "Pm", "share_of_atoms": 0.571, "formation_energy_eV_per_atom": -0.309, "structure_is_by_analogy": true}, {"formula": "Na(NH3)2NH2", "space_group": "C222_1", "share_of_atoms": 0.429, "formation_energy_eV_per_atom": -0.361, "structure_is_by_analogy": true}], "energy_above_that_mixture_meV_per_atom": -84}, "measured": ["Measured at an unlisted temperature: a = 8.061 Å, b = 8.949 Å and c = 10.456 Å (Atomkernenergie 26, 87, 1975; COD 1527862). That crystal had deuterium in place of hydrogen. The relaxed volume is 4.5% smaller. In the measured cell, the relaxed fractional coordinates put every atom but H within 0.04 Å of its measured place, and every H within 0.17 Å.", "The measured enthalpy of formation is −0.321 eV per atom, at 298 K, from a table of selected values, taken here to be of the form with space group Fddd (assessed by Wagman et al., NBS Technical Note 270-8, 1981).", "The measured heat capacity is 16.55 J/(K·mol of atoms), at 298 K, from a thermochemical table (quoted by the CRC Handbook of Chemistry and Physics, 2000).", "The measured standard entropy is 19.23 J/(K·mol of atoms), at 298 K, from a thermochemical table (quoted by the CRC Handbook of Chemistry and Physics, 2000).", "A measured enthalpy of formation is usually for about 298 K, and from the elements in their standard states. It includes zero-point motion and the heat that the compound and its elements take up from 0 K, which a calculated formation energy leaves out.", "Measured: density 1.39 g/cm³ (orthorhombic).", "Measured: formation enthalpy -28.4 kcal/mol (298 K).", "Measured: formation enthalpy -123.84 kJ/mol (298 K).", "Measured: formation enthalpy -28.1 kcal/mol (single crystal, 298 K).", "Measured: volume 11.79 Å³/atom (diffraction)."], "notes_on_the_results": {"notes": ["DFT reaches this structure both by itself and after a learned potential has taken the relaxation's first steps. No distortion of lower symmetry was looked for, except any that an order of spins or orbitals brings, so the crystal may be unstable against one.", "Through its 4 N, Na shares edges with 3 Na, and corners with 6 Na (Na–N–Na 107 to 177°).", "Another structure of this formula, one built by analogy with a form of LiNH₂, in space group I-4, lies 3 meV per atom above the crystal, which counts as a tie, and its volume is about 8% larger.", "The relaxed crystal is itself among the listed phases, one from the Materials Project, and the Materials Project or the COD lists a sample in its space group.", "No moments survive from a start with parallel spins.", "The band gap is indirect, from a point near k = (0.4, 0, 0) to Γ. The least direct gap lies at Γ. Here k is in the reciprocal axes of the conventional cell."]}, "run_times": {"relaxation_and_ground_state": ["r²SCAN single point, 3 runs (16 atoms): from 8 s to 11 s (both of those: 4×4×4 k-mesh, spin-polarised) on 4 vCPUs (AMD EPYC), summing to 27 s.", "r²SCAN relaxation, 3 runs (16 atoms): from 8 s (32 k-points, 5 steps) to 13 s (4×4×4 k-mesh, 9 steps) on 4 vCPUs (AMD EPYC), summing to 33 s.", "r²SCAN single point with band energies, 2 runs (16 atoms, 4×4×4 k-mesh): 6 s (bands at 11 k-points) and 14 s (bands at 67 k-points) on 4 vCPUs (AMD EPYC).", "Together these used 5.3 vCPU-minutes."]}}